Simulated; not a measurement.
{"formula": "SrCaCuS3", "space_group": "Cmcm", "property": "plasma frequency and Fermi velocity", "method": {"name": "r²SCAN", "program": "The DFT code and BoltzTraP2 26.3.1", "known_error": "In our tests on 28 metals, its plasma frequencies missed the measured ones by 13% in the median and were mostly too high, most of all in the magnets Fe and FeSn, at 1.7 and 2.6 times the measured."}, "notes": ["BoltzTraP2 interpolated the bands from 2236 irreducible k-points. The sums over the Fermi surface are at 300 K, without spin–orbit coupling. The plasma frequency is Drude's, unscreened. All electrons are taken to have one mean free path λ, which isn't calculated. Correlations that make electrons heavier are left out.", "These are the figures of the magnetic order that is given, and can change much with that order.", "The remaining notes are on the crystal's structure and ground state.", "r²SCAN can give a metal moments that are too large, or that the real one lacks, and can choose the wrong order."], "caution": "The crystal's structure or ground state is in some doubt; see the notes after the results.", "structure": {"cell": {"a": 3.978, "b": 13.066, "c": 10.45}, "sites": [["Sr", "4c", 0, 0.2501, 0.25], ["Ca", "4a", 0, 0, 0], ["Cu", "4c", 0, 0.5232, 0.25], ["S", "4c", 0, 0.9243, 0.25], ["S", "8f", 0, 0.3631, 0.5846]], "relaxed_in": "r²SCAN", "starting_structure": "a calculated one from the Alexandria database"}, "values": {"plasma_frequency_eV": 1.12, "rms_fermi_velocity_1e5_m_per_s": 1.77, "resistivity_times_mean_free_path_1e-16_ohm_m2": 72.9, "lowest_plasma_frequency_eV": 0.32, "highest_plasma_frequency_eV": 1.72, "resistivity_times_mean_free_path_along_best_axis_1e-16_ohm_m2": 32.4, "resistivity_times_mean_free_path_along_worst_axis_1e-16_ohm_m2": 699}, "ground_state": {"method": "r²SCAN", "program": "dft", "energy_above_hull_meV_per_atom": 108, "magnetic_order": "antiferromagnetic", "kind_of_order_is_decided_in_this_method": false}, "notes_on_the_results": {"notes": ["The plasma frequency is 1.72 eV along a, 0.83 along b and 0.32 along c, with a root mean square of 1.12. On their own k-mesh, these sums have 0.35 states per eV and atom at the Fermi level.", "The resistivity times λ is 32.4 × 10⁻¹⁶ Ω m² along a, 113 along b and 699 along c, with a harmonic mean of 72.9.", "The remaining notes are on the crystal's structure and ground state.", "The magnetic order is undecided, since the lowest states are too close to rank with confidence.", "In its magnetic order, a distortion strains the crystal by up to 0.4% and shifts atoms by up to 0.02 Å, which is averaged out in the structure that is given."]}, "run_times": {"this_property": ["r²SCAN single point with band energies, 16 runs (24 atoms, 216 k-points, spin-polarised): from 61 s (bands at 54 k-points) to 2.4 min (bands at 320 k-points) on 16 vCPUs (AMD EPYC), summing to 27 min.", "BoltzTraP2, band interpolation and Boltzmann transport, 5 runs (24 atoms, 24 bands): from 3 s (54 irreducible k-points) to 29 s (2,236 irreducible k-points) on 4 vCPUs (AMD EPYC), summing to 48 s.", "Together these used 7.2 vCPU-hours."]}}